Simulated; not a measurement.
{"formula": "Na2Pb(OH)6", "space_group": "R-3", "property": "band gap", "method": {"name": "HSE06, without phonons or spin–orbit coupling, but for the values that name the coupling", "program": "dft", "known_error": "In our tests on 150 semiconductors to which it gave 1 to 4 eV, HSE06 missed the measured gap by 0.3 eV on average, and was up to about 1 eV too narrow in ionic ones."}, "notes": ["HSE06's band edges were sought on its k-mesh, at points where the ground state's bands lie at or near their edges, and where its own levels pointed to a narrower gap. So a place that symmetry doesn't fix is usually taken from those bands, and is only rough.", "The change that spin–orbit coupling makes to the gap is from HSE06 made self-consistent with it.", "Coordinates of k are in the reciprocal axes of the conventional cell."], "structure": {"cell": {"a": 5.957, "c": 14.011}, "sites": [["Na", "6c", 0, 0, 0.3324], ["Pb", "3a", 0, 0, 0], ["O", "18f", 0.002, 0.3101, 0.0836], ["H", "18f", 0.0419, 0.2874, 0.1486]], "relaxed_in": "r²SCAN+rVV10", "starting_structure": "a calculated one, made by putting other elements into a structure from the Materials Project or the Crystallography Open Database and relaxing it with the learned potential PET-OMat"}, "values": {"band_gap_eV": 4.0, "gap_type": "indirect", "valence_top_at": "near k = (0.25, 0.25, 0)", "conduction_bottom_at": "Γ", "least_direct_gap_eV": 4.15, "least_direct_gap_at": "Γ", "band_gap_with_spin_orbit_eV": 4.02, "least_direct_gap_with_spin_orbit_eV": 4.15}, "ground_state": {"method": "r²SCAN+rVV10", "program": "dft", "energy_above_hull_meV_per_atom": 0, "band_gap_eV": 2.87, "band_gap_with_spin_orbit_eV": 2.88, "magnetic_order": "none"}, "run_times": {"this_property": ["HSE06 single point with band energies, 2 runs (15 atoms): 14 s (4×4×4 k-mesh, bands at 1 k-point) and 15 s (3×3×3 k-mesh, bands at 2 k-points) on 16 vCPUs (Intel Xeon).", "HSE06+SOC single point with band energies (15 atoms, 3×3×3 k-mesh, bands at 2 k-points): 32 s on 16 vCPUs (AMD EPYC).", "Together these used 16 vCPU-minutes."]}}